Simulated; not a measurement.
{"formula": "Ca2SiSe4", "space_group": "Pnma", "property": "point defect", "of": {"defect": "Se vacancy", "site": ["Se", "8d", 0.1702, 0.5399, 0.2606]}, "method": {"name": "DD-RSH-CAM supercell at one k-point, with the atoms held where r²SCAN+rVV10 left them after a search in PBEsol, and corrected for its size", "program": "VASP 6.6.1, with our DFT code for the band gap and the permittivities, and pydefect 0.10.1 for the correction", "known_error": "Seven anion vacancies' levels were 0.2 eV from measured ones on average."}, "notes": ["The remaining notes are on the crystal's structure and ground state.", "The gap in r²SCAN+rVV10 is typically 20 to 30% too narrow, by our tests."], "caution": "Some of these results are doubtful; see the notes after them.", "values": {"host_band_gap_eV": 4.21, "stable_charges": [2, 1, 0], "further_charges_may_be_stable": true, "transition_levels": [{"charges": "+2/+1", "above_valence_band_eV": 1.64, "below_conduction_band_eV": 2.57}, {"charges": "+1/0", "above_valence_band_eV": 1.89, "below_conduction_band_eV": 2.32}]}, "structure": {"cell": {"a": 14.038, "b": 8.527, "c": 6.521}, "sites": [["Ca", "4a", 0, 0, 0], ["Ca", "4c", 0.2275, 0.25, 0.4767], ["Si", "4c", 0.4074, 0.25, 0.9005], ["Se", "4c", 0.0586, 0.25, 0.7297], ["Se", "4c", 0.4085, 0.25, 0.2464], ["Se", "8d", 0.1702, 0.5399, 0.2606]], "relaxed_in": "r²SCAN+rVV10", "starting_structure": "a calculated one from the Materials Project"}, "ground_state": {"method": "r²SCAN+rVV10", "program": "our DFT code", "energy_above_hull_meV_per_atom": 8, "magnetic_order": "none"}, "notes_on_the_results": {"notes": ["Charges from +2 to 0 were calculated, in a supercell of 56 atoms whose images lie 10.7 Å apart. There, at one mean-value k-point, away from Γ, VASP relaxed seven defect structures with PBEsol, and then, with r²SCAN+rVV10, the best at each charge that the defect held. A relaxation stops, often at its first step in the second functional, once it is predicted to gain under 4 meV more in the first or 8 meV in the second, and that gain is counted. One that runs out of steps may have up to 50 meV left. The size correction (after Kumagai and Oba) uses a static permittivity of 7.8 to 8.6 by axis. Of three sites it is on the one that is lowest at a charge of +2, by 0.11 and 0.22 eV in PBEsol. Its other charges were started only there, and on another site its levels may differ.", "VASP then ran DD-RSH-CAM on three of the defect's structures and on the perfect cell, with the atoms held. Those are the states that were stable in r²SCAN or might become so, and the hybrid hasn't tested any other charge. The valence-band top is the perfect cell's highest level, moved by r²SCAN's step from its k-point to the true top, and the gap of 4.2 eV is DD-RSH-CAM's by our DFT code. DD-RSH-CAM's share of exact exchange falls from 100% at short range to 21% at long range, which is the inverse of the crystal's electronic permittivity, and is half way between at 0.4 Å.", "As the Fermi level rises through the gap, the defect's charge goes from +2 to +1, then 0. (+2/+1) lies 1.64 eV above the valence-band top and 2.57 eV below the conduction-band bottom. (+1/0) lies 1.89 eV above the valence-band top and 2.32 eV below the conduction-band bottom. No negative state was found to be stable in the gap.", "Counting from the valence-band top, the study from r²SCAN+rVV10's energies, in HSE06's gap of 3.5 eV, has (+2/+1) at 1.02 eV; (+1/0) at 1.30 eV. That puts (+2/+1) 2.43 eV and (+1/0) 2.16 eV below HSE06's conduction-band bottom.", "At a charge of +2, its nearest Si (at first 2.29 Å away) moves about 0.65 Å outwards. At a charge of +1, with one unpaired electron and 64% of the atoms' spin on one Si and one Se, its nearest Si (at first 2.29 Å away) moves about 0.05 Å outwards. At a charge of 0, its nearest Si (at first 2.29 Å away) moves about 0.35 Å inwards.", "No run was made at a negative charge, since the search stops where PBEsol shows no level of the defect's own for more electrons, so such a state isn't ruled out.", "The study in r²SCAN has these doubts, which the hybrid hasn't tested. With the Fermi level at the conduction-band bottom, Si on Se's site and a distant vacancy of Si together cost 0.5 eV less, so there this vacancy may turn into such a pair.", "The remaining notes are on the crystal's structure and ground state.", "Learned potentials relaxed some other structures of this formula and put them higher, and DFT didn't calculate them, so one may still be lower."]}, "run_times": {"this_property": ["Our DFT code, r²SCAN DFPT permittivity and Born charges with their ground state (28 atoms, 24 k-points, further k-points of its own for the field's response): 1.9 min on 16 vCPUs (AMD EPYC).", "Our DFT code, RPA@r²SCAN dielectric matrix at one q-point with its ground state (28 atoms, 2 k-points, 3,257 empty bands, 100 eV screening cutoff): 8.8 min on 16 vCPUs (Intel Xeon).", "Our DFT code, DD-RSH-CAM single point (28 atoms, 18 k-points): 3.8 min on 32 vCPUs (Intel Xeon).", "Our DFT code, DD-RSH-CAM's screened stand-in single point with band energies (28 atoms, 18 k-points, bands at 3 k-points): 12 min on 32 vCPUs (Intel Xeon).", "Our DFT code, r²SCAN single point (28 atoms, 12 k-points): 21 s on 4 vCPUs (AMD EPYC).", "Our DFT code, r²SCAN single point (28 atoms, 48 k-points): 18 s on 16 vCPUs (AMD EPYC).", "Our DFT code, r²SCAN single point with band energies, 3 runs (28 atoms, 12 k-points): from 12 s (bands at 12 k-points) to 42 s (bands at 80 k-points) on 16 vCPUs (AMD EPYC), summing to 78 s.", "Our DFT code, HSE06 single point with band energies (28 atoms, 18 k-points, bands at 3 k-points): 4.7 min on 32 vCPUs (AMD EPYC).", "Our DFT code, r²SCAN single point with band energies (28 atoms, 30 k-points, bands at 4 k-points): 15 s on 16 vCPUs (AMD EPYC).", "Our DFT code, r²SCAN DFPT Γ-point phonons, permittivity and Born charges with their ground state (28 atoms, 24 k-points, further k-points of its own for the field's response): 3.1 min on 16 vCPUs (AMD EPYC).", "pydefect, finite-size charge corrections, 10 runs: 2 to 3 s each on 4 vCPUs (AMD EPYC), summing to 29 s.", "Its runs, timed or not, include those on the perfect crystal, and the semilocal search for the defect's structures."]}}